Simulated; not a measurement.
{"formula": "La2RhAu3Ge4", "space_group": "P-4m2", "property": "relaxed structure and formation energy", "method": {"name": "r²SCAN", "program": "our DFT code", "known_error": "On alloys and other crystals with few anions or none in our tests, it missed measured formation enthalpies by 0.05 eV per atom and volumes by 1.5% on average. Its competing phases and elements may have used any of our builds. Put on one zero, their energies agreed within 0.13 meV per atom in nine of ten, but about one magnetic run in fifty ended in another state."}, "notes": ["A learned potential took the relaxation's first steps, and DFT finished it. No distortion of lower symmetry was looked for, except any that an order of spins or orbitals brings, so the crystal may be unstable against one.", "The values with spin–orbit coupling rest on a further run, with no atom moved. All the others leave it out. In our tests on six compounds, our DFT code and VASP differed by 0.01 eV per atom on average in the coupling's effect on the formation energy.", "The hull is built from a list of measured and predicted phases of these elements, in the same method. Most of those were relaxed by a learned potential and then loosely by DFT, which in a few left the potential's cell as it was.", "In our tests the cohesive energies of 22 transition metals missed by 0.4 eV per atom on average, and a compound carries its elements' errors in proportion.", "The states at the Fermi level are averaged over about 0.1 eV.", "A label such as Au1 counts that element's sites, in the structure's order.", "The formation energy is relative to double hcp La, fcc Rh, fcc Au and diamond Ge.", "Our list of phases has no other structure of this formula, so none was compared."], "structure": {"cell": {"a": 4.422, "c": 10.463}, "sites": [["La", "2g", 0, 0.5, 0.2437], ["Rh", "1a", 0, 0, 0], ["Au", "1b", 0.5, 0.5, 0], ["Au", "2g", 0, 0.5, 0.634], ["Ge", "1c", 0.5, 0.5, 0.5], ["Ge", "1d", 0, 0, 0.5], ["Ge", "2g", 0, 0.5, 0.8767]], "relaxed_in": "r²SCAN", "before_relaxation": {"source": "a calculated one from the Alexandria database", "space_group": "P-4m2", "cell": {"a": 4.419, "c": 10.727}, "sites": [["La", "2g", 0, 0.5, 0.24], ["Rh", "1a", 0, 0, 0], ["Au", "1b", 0.5, 0.5, 0], ["Au", "2g", 0, 0.5, 0.6386], ["Ge", "1c", 0.5, 0.5, 0.5], ["Ge", "1d", 0, 0, 0.5], ["Ge", "2g", 0, 0.5, 0.8763]]}}, "values": {"formation_energy_eV_per_atom": -0.676, "energy_above_hull_meV_per_atom": 59, "cohesive_energy_eV_per_atom": 4.58, "band_gap_eV": 0.0, "states_at_fermi_level_per_eV_per_atom": 0.54, "unenhanced_sommerfeld_coefficient_mJ_per_K2_per_mol_of_atoms": 1.27, "density_g_per_cm3": 10.24, "volume_Å3_per_atom": 20.46, "magnetic_order": "none", "formation_energy_with_spin_orbit_eV_per_atom": -0.697, "band_gap_with_spin_orbit_eV": 0.0, "states_at_fermi_level_with_spin_orbit_per_eV_per_atom": 0.53, "dimensions_of_bonding": 3, "is_polar": false, "nearest_neighbours_Å": {"Au–Ge": 2.54, "Rh–Ge": 2.56, "La–Ge": 3.37}, "neighbours": {"La": "8 Ge (4 at 3.37 and 4 at 3.48 Å), 2 Rh at 3.37 Å and 6 Au (2 at 3.37 and 4 at 3.38 Å) [1 more Ge at 3.84 Å]", "Rh": "4 Ge at 2.56 Å, 4 Au at 3.13 Å and 4 La at 3.37 Å", "Au1": "4 Ge at 2.56 Å, 4 Rh at 3.13 Å and 4 La at 3.37 Å", "Au2": "5 Ge (1 at 2.54 and 4 at 2.62 Å) and 4 La at 3.38 Å", "Ge1 and Ge2": "4 Au at 2.62 Å, 4 Ge at 3.13 Å and 4 La at 3.48 Å [distorted cuboctahedron]", "Ge3": "3 Au (1 at 2.54 and 2 at 2.56 Å), 2 Rh at 2.56 Å and 4 La at 3.37 Å [1 more La at 3.84 Å]"}, "lowest_mixture_of_other_formulas": [{"formula": "LaAu2Ge2", "space_group": "I4/mmm", "share_of_atoms": 0.5, "formation_energy_eV_per_atom": -0.643, "structure_is_by_analogy": true}, {"formula": "LaRhAuGe2", "space_group": "P4/nmm", "share_of_atoms": 0.5, "formation_energy_eV_per_atom": -0.827, "structure_is_by_analogy": true}], "energy_above_that_mixture_meV_per_atom": 59}, "notes_on_the_results": {"notes": ["No lower state came from starting with parallel or opposed spins."]}, "run_times": {"relaxation_and_ground_state": ["The learned potential PET-MAD, first guess at the structure, which DFT may not use (10 atoms): 10 s on 4 vCPUs (Intel Xeon).", "Our DFT code, r²SCAN single point, 9 runs (10 atoms): from 16 s (192 k-points, light settings) to 43 s (192 k-points, spin-polarised, light settings) on 4 vCPUs (AMD EPYC), summing to 4.3 min.", "Our DFT code, r²SCAN single point, 3 runs (20 atoms, spin-polarised, light settings): from 18 s (100 k-points) to 39 s (128 k-points) on 16 vCPUs (AMD EPYC), summing to 81 s.", "Our DFT code, r²SCAN relaxation (10 atoms, 196 k-points, 6 steps): 10 s on 16 vCPUs (Intel Xeon).", "Our DFT code, r²SCAN single point with band energies (10 atoms, 256 k-points, bands at 121 k-points): 14 s on 16 vCPUs (AMD EPYC).", "Our DFT code, r²SCAN single point with density of states (10 atoms, 147 k-points, 1,176-point k-mesh for the density of states): 15 s on 16 vCPUs (AMD EPYC).", "Our DFT code, r²SCAN+SOC single point with density of states (10 atoms, 147 k-points, 1,176-point k-mesh for the density of states): 86 s on 16 vCPUs (Intel Xeon).", "Together these used 73 vCPU-minutes."]}}